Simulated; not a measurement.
{"formula": "Sr3YMg4", "space_group": "P4/mmm", "property": "surface energy and work function", "of": {"face": "(1 0 0)", "terminations": ["half a plane of Mg, with Sr3Y at 2.03 Å beneath it as cut", "half a plane of Mg, with Sr3Y at 2.03 Å beneath it as cut"]}, "method": {"name": "r²SCAN on a slab", "program": "dft", "known_error": "In our r²SCAN tests on four faces of Fe and Ni, work functions were 0.25 to 1.0 eV too low, and Fe's mean surface energy matched measurement; other magnets' are untested."}, "notes": ["The slab was started in the crystal's magnetic order, and no other was tried at the face.", "The surface stress is rough: in our test on one face of a metal, it went from 0.8 to 1.9 N/m with the mesh and the thickness.", "The cut leaves half of one plane on each side, and a face that ends in a whole plane can have very different values.", "The cut breaks 17.7 Sr–Mg (3.59 to 3.64 Å), 5.9 Y–Mg (3.34 Å) and 4.4 Sr–Sr (4.05 Å) bonds per nm², for the two new faces together.", "The slab's two sides end in the same planes, but their atoms may lie differently, so its energy and stress are their means, and any pair of numbers has one for each.", "The slab is bare and stoichiometric. A learned potential (PET-OMat) chose its cut and starting positions, from which r²SCAN relaxed it, with its middle held. A reconstruction may have been missed, and no other thickness was tried."], "caution": "The crystal's structure or ground state is in some doubt; see the notes after the results.", "values": {"mean_surface_energy_J_per_m2": 0.71, "work_function_eV": [3.12, 3.16], "mean_tensile_surface_stress_averaged_over_directions_N_per_m": 0.4, "outer_atoms_move_out_from_slab_middle_A": [{"Mg": -0.12}, {"Mg": 0.16}]}, "structure": {"cell": {"a": 4.054, "c": 16.708}, "sites": [["Sr", "1a", 0, 0, 0], ["Sr", "2g", 0, 0, 0.2632], ["Y", "1b", 0, 0, 0.5], ["Mg", "2h", 0.5, 0.5, 0.1298], ["Mg", "2h", 0.5, 0.5, 0.3978]], "relaxed_in": "r²SCAN", "starting_structure": "a calculated one from the Alexandria database", "slab": {"atoms": 24, "thickness_A": 12.2, "surface_cell": {"a": 4.05, "b": 16.71, "gamma": 90.0}}}, "ground_state": {"method": "r²SCAN", "program": "dft", "energy_above_hull_meV_per_atom": 41, "magnetic_order": "ferromagnetic", "kind_of_order_is_decided_in_this_method": false}, "notes_on_the_results": {"notes": ["Relaxing forms new Mg–Mg bonds of 3.27 Å.", "Another cut of this face gives 0.69 J/m², as the mean of its two sides.", "Another cut of this face gives 0.72 J/m².", "The remaining notes are on the crystal's structure and ground state.", "The magnetic order is undecided, since a rougher run with opposed spins, which are slight within the atomic spheres, ended near or below parallel spins and wasn't followed up. DFT often gives a metal weak moments that the real one lacks, so this one's may not be real."]}, "run_times": {"this_property": ["The learned potential PET-OMat, first guess at the structure, which DFT may not use (8 atoms): 11 s on 4 vCPUs (AMD EPYC).", "The learned potential PET-OMat, screening and relaxations of candidate slabs, 3 runs (at most 96 atoms): from 40 s (1 face) to 3.8 min (15 faces) on 16 vCPUs (AMD EPYC), summing to 5.5 min.", "r²SCAN relaxation in a fixed cell, 9 runs (spin-polarised, cell with vacuum): from 17 s (8 atoms, 81 k-points, 3 steps) to 7.2 min (48 atoms, 18 k-points, 5 steps) on 16 vCPUs, summing to 27 min.", "r²SCAN single point, 2 runs (8 atoms, 196 k-points, spin-polarised, cell with vacuum): 2.8 min each on 4 vCPUs (Intel Xeon).", "r²SCAN single point, 10 runs (spin-polarised): from 16 s (8 atoms, 784 k-points) to 8.6 min (24 atoms, 56 k-points, cell with vacuum) on 16 vCPUs, summing to 38 min.", "Together these used 19 vCPU-hours.", "These runs were for 8 cuts of its faces together."]}}